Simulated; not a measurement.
{"formula": "Rb2KRhH6", "space_group": "Fm-3m", "property": "effective masses", "method": {"name": "r²SCAN without spin–orbit coupling or phonons, as the bare bands' conductivity masses, averaged over each edge's carriers at 300 K", "program": "The DFT code and BoltzTraP2 26.3.1"}, "notes": ["The distance to the next band is the least at one k-point, among the states within 0.1 eV of the edge.", "Spin–orbit coupling splits a degenerate valence top, and in our tests on nine cubic crystals made the holes' density-of-states mass 1.8 times lighter.", "Values are capped at 50 mₑ. A heavier mass is only rough, and the interpolation's noise can make it far too light.", "The remaining notes are on the crystal's structure and ground state.", "The gap in r²SCAN is typically 20 to 30% too narrow, by our tests."], "caution": "Some of these results are doubtful; see the notes after them.", "values": {"electron_mass_mₑ": 0.64, "electron_density_of_states_mass_mₑ": 1.3, "effective_density_of_conduction_states_at_300_K_per_cm3": 3.9e+19, "conduction_bottom_at": "X", "distance_to_the_next_conduction_band_eV": 1.35, "hole_mass_mₑ": "over 50", "hole_density_of_states_mass_mₑ": "over 50", "valence_top_at": "Γ", "distance_to_the_next_valence_band_eV": 0.0}, "structure": {"cell": {"a": 8.55}, "sites": [["Rb", "8c", 0.25, 0.25, 0.25], ["K", "4a", 0, 0, 0], ["Rh", "4b", 0.5, 0.5, 0.5], ["H", "24e", 0.3047, 0, 0]], "relaxed_in": "r²SCAN", "starting_structure": "a calculated one from the Alexandria database"}, "ground_state": {"method": "r²SCAN", "program": "dft", "energy_above_hull_meV_per_atom": 0, "magnetic_order": "none"}, "notes_on_the_results": {"notes": ["The valence band comes within 0.02 eV of its top at X too.", "Holes, whose edge lies at Γ: 110 mₑ in all directions. Their band comes within 0.02 eV of that edge at X, where the gap counts as direct. Their density-of-states mass, with all bands and valleys, is 79 mₑ. Three bands meet at the edge, to within 5 meV."], "on_the_method": {"known_error": "We have no test on bands as narrow as its holes', whose masses depend strongly on the functional, and whose real carriers often hop as small polarons."}}, "run_times": {"this_property": ["r²SCAN single point with band energies, 4 runs (10 atoms, 4×4×4 k-mesh): from 4 s (bands at 20 k-points) to 7 s (bands at 82 k-points) on 4 vCPUs (AMD EPYC), summing to 20 s.", "r²SCAN single point with band energies, 2 runs (10 atoms, 4×4×4 k-mesh, bands at 320 k-points): 5 to 10 s each on 16 vCPUs (AMD EPYC).", "BoltzTraP2, band interpolation and Boltzmann transport (10 atoms, 4 bands, 168 irreducible k-points): 11 s on 4 vCPUs (AMD EPYC).", "Together these used 6.1 vCPU-minutes."]}}